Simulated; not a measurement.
{"formula": "MgVPd4", "space_group": "P4/mmm", "property": "orbital make-up of the electronic states", "method": {"name": "r²SCAN, with Löwdin's projections of the states", "program": "our DFT code", "known_error": "In our tests on 61 crystals, our DFT code and VASP agreed within 0.05 eV on a centre and 1 point on a share nine times in ten, but another choice of orbitals often changes a share by 10 to 60% of itself, and typically moves a centre by 0.1 eV, or by 0.3 for an early metal's d and 0.7 for a metal's p."}, "notes": ["Our DFT code projects the states on free atoms' orbitals, made orthogonal by Löwdin's method, and our own script averages over energy, so counts and shares are approximate.", "A shell's centre is the mean energy of the middle 80% of its filled states, over all its element's atoms, and its marks are the means around their 10% and 90% points. Its count includes its share of the bonds, so a formally empty shell has one too.", "Energies are from the Fermi level, and states are counted down to −12 eV, or −17 for V 3d. A shell may have gaps between its marks, so its centre is a mean and needn't be a level. Weight in a distant band can pull a mark far out, and the centre too.", "Densities of states are of both spins, and are converged to about 5%, except beside narrow peaks and in dips. Those at the Fermi level are averaged over about 0.1 eV, so beside a steep edge they take in its tail.", "The rest of the states lies in shells that aren't named, such as most elements' outer s, or in no orbital, as between the atoms. Most metals' empty p shells aren't projected on, so their neighbours' counts and shares take in part of that weight.", "The remaining notes are on the crystal's structure and ground state.", "r²SCAN can give a metal moments that are too large, or that the real one lacks, and can choose the wrong order."], "caution": "The crystal's structure or ground state is in some doubt; see the notes after the results.", "structure": {"cell": {"a": 2.816, "c": 11.304}, "sites": [["Mg", "1a", 0, 0, 0], ["V", "1d", 0.5, 0.5, 0.5], ["Pd", "2g", 0, 0, 0.341], ["Pd", "2h", 0.5, 0.5, 0.1627]], "relaxed_in": "r²SCAN", "starting_structure": "a calculated one from the Alexandria database"}, "values": {"filled_shells": {"V 3d": {"electrons_per_atom": 3.7, "centre_eV": -1.76, "lower_mark_eV": -4.4, "upper_mark_eV": -0.2}, "Pd 4d": {"electrons_per_atom": 9.4, "centre_eV": -2.9, "lower_mark_eV": -4.7, "upper_mark_eV": -1.1}}, "states_at_the_fermi_level_per_eV_per_atom": 0.72, "mean_states_per_eV_per_atom_in_ranges_from_the_fermi_level": {"−1.5 to 0 eV": 1.11, "−0.3 to 0 eV": 0.74, "0 to 0.3 eV": 0.55, "0 to 1.5 eV": 0.54}, "shares_at_the_fermi_level_percent": {"V 3d": 40, "Pd 4d": 39, "the rest": 21}, "states_at_the_fermi_level_per_eV_per_atom_of_its_element": {"V 3d": 1.71, "Pd 4d": 0.43}}, "ground_state": {"method": "r²SCAN", "program": "our DFT code", "energy_above_hull_meV_per_atom": 70, "magnetic_order": "antiferromagnetic"}, "notes_on_the_results": {"notes": ["Within 1.5 eV of the Fermi level the density of states, per eV and atom and averaged over about 0.1 eV, is highest (1.90) at −1.45 eV. Within 1.5 eV of the Fermi level it is lowest (0.44) at +0.35 eV.", "The remaining notes are on the crystal's structure and ground state.", "In its magnetic order, a distortion strains the crystal by up to 0.4%, which is averaged out in the structure that is given."]}, "run_times": {"this_property": ["Our DFT code, r²SCAN single point with density of states (12 atoms, 364 k-points, 1,656-point k-mesh for the density of states, spin-polarised): 2.5 min on 16 vCPUs (Intel Xeon)."]}}